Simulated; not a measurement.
{"formula": "BaBAsO5", "space_group": "P3_121", "property": "vacancy", "of": {"defect": "As vacancy", "charge": 0}, "method": {"name": "r²SCAN supercell, relaxed in a fixed cell", "program": "dft", "known_error": "In 25 pure metals the vacancy's energy was 0.3 eV from the measured one on average and up to 1.1 eV off, and five vacancies other than O's in compounds with a gap were 0.2 to 1.1 eV too low; no alloy or metallic compound was checked, and of magnetic compounds only two oxides, whose O vacancies were 0.3 and 0.9 eV too high."}, "notes": ["It is in a supercell of 72 atoms that repeats every 10.2 Å.", "In the compound the chemical potential of As is at most its element's, and wherever it is lower, the vacancy costs less by as much.", "Only the neutral defect was calculated, though in a crystal with a gap a charged one may cost less.", "The remaining notes are on the crystal's structure and ground state.", "The gap in r²SCAN is typically 20 to 30% too narrow, by our tests."], "values": {"formation_energy_with_its_atom_put_in_its_element_eV": 7.69, "the_same_with_no_atom_moved_eV": 12.38, "element_as": "black As (space group Cmce, not its usual form)", "change_of_net_moment_muB": 1.0}, "structure": {"cell": {"a": 7.32, "c": 7.122}, "sites": [["Ba", "3a", 0.3905, 0, "1/3"], ["B", "3a", 0.9037, 0, "1/3"], ["As", "3b", 0.3951, 0, "5/6"], ["O", "3b", 0.9715, 0, "5/6"], ["O", "6c", 0.1438, 0.3225, 0.023], ["O", "6c", 0.1508, 0.5845, 0.3151]], "relaxed_in": "r²SCAN", "starting_structure": "a measured one from the Crystallography Open Database"}, "ground_state": {"method": "r²SCAN", "program": "dft", "energy_above_hull_meV_per_atom": 0, "magnetic_order": "none"}, "notes_on_the_results": {"notes": ["Relaxing moves the nearest atoms: 4 O by 0.06 to 0.21 Å inwards. That counts only the distance from the site, and the whole move is up to 1.08 Å. The distances that shorten by 0.4 Å or more, to under 3.6 Å, are 1 O–O from 2.85 to 1.32 Å, 1 O–O from 2.74 to 1.47 Å, 1 Ba–O from 4.64 to 3.59 Å, 2 B–O from 3.07 to 2.38 Å, 2 O–O from 3.67 to 2.95 Å, 2 B–O from 4.25 to 3.56 Å and 6 more, which may include new bonds.", "The crystal's gap in r²SCAN is 4.58 eV, and the vacancy leaves 3.0 electrons in it, about 0.8 eV above the valence band, and 1.0 electrons in it, about 1.9 eV above the valence band, and 1.0 electrons in it, about 2.3 eV above the valence band, and 1.0 empty states in it, about 3.3 eV above the valence band.", "A learned potential (PET-OMat) gave DFT its first guess. It also pushed the atoms around this vacancy to look for other minima, and the lowest that it reached in that way led DFT to the form that counts. Such a search can miss a still lower one. Nine further starting structures for DFT had a new bond or two between the vacancy's anions, or one anion moved into the empty site. Those gave no clearly lower form. Also relaxed: the same site from its first guess, 0.18 eV higher (its largest move is O's 2.45 Å, its shortest new contact is O–O at 1.28 Å and its highest filled level lies about 0.7 eV above the valence band); the same site from a starting structure with bonded anions, 0.38 eV higher (its largest move is O's 1.86 Å, its shortest new contact is O–O at 1.33 Å and its highest filled level lies about 0.9 eV above the valence band); the same site from a starting structure with an anion in the empty site, 0.44 eV higher (its largest move is O's 1.84 Å, its shortest new contact is O–O at 1.29 Å and its highest filled level lies about 0.7 eV above the valence band); the same site from a starting structure with bonded anions, 0.93 eV higher.", "The remaining notes are on the crystal's structure and ground state.", "The crystal's relaxation began in space group P3_1 with 24 atoms in the primitive cell, and ended within 0.03 Å of the higher symmetry of space group P3_121."]}, "run_times": {"this_property": ["The learned potential PET-OMat, relaxations of a supercell with a vacancy (71 atoms, 1 defect position): 4.2 min on 16 vCPUs (AMD EPYC).", "r²SCAN relaxation in a fixed cell, 25 runs (9 k-points): from 32 s (72 atoms, 6 steps) to 2.4 min (71 atoms, spin-polarised, 14 steps) on 16 vCPUs (AMD EPYC), summing to 29 min.", "r²SCAN single point, 26 runs (71 atoms, spin-polarised): from 23 s (9 k-points) to 1.9 min (3×3×3 k-mesh) on 16 vCPUs, summing to 18 min.", "r²SCAN single point, 2 runs (24 atoms): 10 s (3×3×3 k-mesh) and 23 s (81 k-points) on 4 vCPUs (AMD EPYC).", "Together these used 14 vCPU-hours.", "Its runs, timed or not, include those on the perfect crystal, but not any shared ones behind its element's energy."]}}